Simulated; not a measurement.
{"formula": "Ti6Sn2Sb", "space_group": "P-62m", "property": "Mössbauer parameters", "of": {"nucleus": "119Sn"}, "method": {"name": "r²SCAN", "program": "dft", "known_error": "In our tests its isomer shifts missed 27 measured ones by 0.12 mm/s on average, and its splittings were typically a quarter off, and too large for tin(II)."}, "notes": ["The parameters are for atoms at rest. Velocities are for the γ ray of 23.87 keV. The splitting has the sign of eQVzz, for the excited level's tabulated quadrupole moment Q of −132 mb (Stone, IAEA, INDC(NDS)-0833, 2021).", "The isomer shift is against CaSnO₃ or SnO₂, from the density at the nucleus by a straight line that is fitted to the measured shifts of 27 sites. How well it ranks similar crystals hasn't been tested.", "Spin–orbit coupling is left out, which can move the gradients at and beside Sn and Sb. In our tests it moved some heavy elements' by next to nothing, and Bi's in Bi₂Se₃ by over half."], "values": {"sites": {"Sn": {"isomer_shift_mm_per_s": 1.71, "quadrupole_splitting_mm_per_s": -1.11, "Vzz_1e21_V_per_m2": 13.4, "asymmetry": 0, "Vzz_axis": "along c"}}}, "structure": {"cell": {"a": 7.312, "c": 3.69}, "sites": [["Ti", "3f", 0.2623, 0, 0], ["Ti", "3g", 0.6016, 0, 0.5], ["Sn", "2c", "1/3", "2/3", 0], ["Sb", "1b", 0, 0, 0.5]], "relaxed_in": "r²SCAN", "starting_structure": "a calculated one from the Alexandria database"}, "ground_state": {"method": "r²SCAN", "program": "dft", "energy_above_hull_meV_per_atom": 66, "magnetic_order": "none"}, "notes_on_the_results": {"notes": ["By Löwdin's projections, Sn's valence shell holds 1.39 s and 3.36 p electrons, of which the p orbital along the axis of Vzz holds 1.02 electrons, and the two across it 1.17 each on average. These counts move charge from anions to cations, so they compare only between sites with like neighbours, and to about 0.03 electron. In our tests an imbalance of under 0.2 electron followed the gradient poorly. In a few test crystals an s electron was worth about +3.6 mm/s of shift, and a p electron −0.4."]}, "run_times": {"this_property": ["r²SCAN single point with electric field gradients (9 atoms, 2,662 k-points): 19 s on 16 vCPUs (AMD EPYC).", "r²SCAN single point with electric field gradients (9 atoms, 1,377 k-points): 28 s on 4 vCPUs (AMD EPYC).", "r²SCAN single point (9 atoms, 686 k-points): 28 s on 4 vCPUs (AMD EPYC).", "Together these used 8.8 vCPU-minutes."]}}